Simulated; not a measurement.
{"formula": "Mg3CrN3", "space_group": "Cmcm", "property": "refractive index and optical absorption", "method": {"name": "r²SCAN by independent particles, moved to HSE06's gap, without excitons, local fields, phonons or spin–orbit coupling", "program": "dft", "known_error": "We have no test on magnets, and in our tests on 54 other crystals with direct gaps over 1.2 eV, it missed the refractive index measured below the gap by 3% on average."}, "notes": ["HSE06 can open a false gap in a magnetic chalcogenide, pnictide or intermetallic compound of V, Cr, Fe, Co or Ni that is really a metal, or make a real gap far too wide: in one of our tests three times the measured one.", "The onsets share the error of HSE06's gap. In our tests on 44 magnetic insulators of 3d metals, HSE06 missed the measured gap, mostly an edge of absorption, by 0.7 eV on average, and was usually too wide.", "The remaining notes are on the crystal's structure and ground state.", "r²SCAN can choose the wrong magnetic order, or give one to a crystal that really has none."], "caution": "Some of these results are doubtful; see the notes after them.", "structure": {"cell": {"a": 7.782, "b": 9.558, "c": 4.365}, "sites": [["Mg", "4c", 0, 0.1046, 0.25], ["Mg", "8g", 0.2251, 0.387, 0.25], ["Cr", "4c", 0, 0.6875, 0.25], ["N", "4c", 0, 0.8793, 0.25], ["N", "8g", 0.2066, 0.6167, 0.25]], "relaxed_in": "r²SCAN", "starting_structure": "a guess, made by putting other elements into another crystal's structure, and relaxing or resizing it with learned potentials"}, "values": {"refractive_index_at_long_wavelengths": 2.88, "electronic_permittivity": 8.43, "refractive_index_at_589_nm": 3.72, "refractive_index_at_589_nm_by_polarisation": {"along a": 2.59, "along b": 2.76, "along c": 5.79}, "birefringence_at_long_wavelengths": 0.968, "birefringence_at_589_nm": 3.199, "abbe_number": null, "onset_of_direct_absorption_at_1_per_μm_eV": 1.6, "onset_above_band_gap_eV": 0.01, "onset_of_direct_absorption_at_10_per_μm_eV": 1.94, "direct_absorption_at_589_nm_per_μm": 24, "efficiency_of_an_ideal_solar_cell_0.5_μm_thick_by_direct_absorption_percent": 30.1}, "ground_state": {"method": "r²SCAN", "program": "dft", "energy_above_hull_meV_per_atom": 88, "magnetic_order": "antiferromagnetic"}, "notes_on_the_results": {"notes": ["Every transition is moved up by 0.92 eV, which makes the least direct gap 1.60 eV, as in HSE06. That is also its band gap, to within 0.02 eV.", "The transition across r²SCAN's least direct gap is weak: its Kane energy 2|p|²/m is 0.24 eV, as a mean over polarisations (0.71 along a, 0.00 along b and 0.00 along c). No transition at that point up to 3.0 eV higher has a mean Kane energy of 1 eV.", "Some polarisation reaches 1 per μm at 1.60 eV, and at 1.95 eV all of them do, a spread of 0.35 eV. By axis, it is first reached at 1.60 eV along a, 1.95 eV along b and 1.86 eV along c.", "Up to 9 eV, the mean ε₂, smoothed by 0.1 eV, has peaks of 11 at 2.2 eV and 8.8 at 6.2 eV.", "Light of 589 nm lies above the direct gap, so the index there is the real part of a complex one, which we haven't tested and which can change fast with the wavelength. The mean index doesn't rise from 656 nm to 486, where it is 3.73 and 2.89, so it has no Abbe number.", "The mean indices, the absorption, its onsets and the efficiency are from n and k averaged over the three principal polarisations, whose permittivities are the eigenvalues of the complex tensor. The electronic permittivity is the mean of those eigenvalues in the static limit, and so needn't be the mean index squared. At 589 nm the three polarisations have indices of 2.59, 2.76 and 5.79, and coefficients 4πk/λ of 18, 2.8 and 53 per μm. Where the polarisations differ much, a real film or powder can be far from their mean, depending on its grains' size and orientation.", "Sunlight (AM1.5G) offers 25.9 mA/cm² above the band gap of 1.59 eV, of which a film 500 nm thick on a mirror, with no reflection at its front, absorbs 25.3. With only the radiative loss of a perfect absorber with that gap, a film's efficiency would be 30.1%. That is as uncertain as the absorption near the edge.", "The shift exceeds the gap that it corrects, so the strength of the absorption near the edge is uncertain. Where that absorption is strong, the index is uncertain too, even at long wavelengths. In a magnet one shift for all transitions is crude, and those within an ion's own shell, which colour many such crystals, are missing.", "The remaining notes are on the crystal's structure and ground state.", "Learned potentials relaxed some other structures of this formula and put them higher, and DFT didn't calculate them, so one may still be lower.", "Without a U, the gap in r²SCAN of a compound with moments on an open d shell can be several times too narrow."]}, "run_times": {"this_property": ["HSE06 single point with band energies (28 atoms, 45 k-points, bands at 9 k-points, spin-polarised): 95 s on 16 vCPUs (AMD EPYC).", "r²SCAN single point with independent-particle optics, 2 runs (28 atoms, 112 k-points, spin-polarised): 33 s (1 k-point for the optics, 55 empty bands) and 21 min (95 empty bands, k·p interpolation between the k-points) on 16 vCPUs (AMD EPYC).", "Together these used 6.0 vCPU-hours."]}}